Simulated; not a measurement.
{"formula": "TlLaGeSe4", "space_group": "Pbca", "property": "point defect", "of": {"defect": "Mg on La's site"}, "method": {"name": "HSE06 supercell at one k-point, with the atoms held where r²SCAN+rVV10 left them after a search in PBEsol, and corrected for its size", "program": "VASP 6.6.1, with our DFT code for the band gap and the permittivities, and pydefect 0.10.1 for the correction", "known_error": "Only two deep acceptors' levels were checked, which were 0.06 and 0.13 eV deeper than measured; it binds localised holes less deeply than our study in r²SCAN, by up to 2 eV in the widest gaps."}, "notes": ["This Mg has no valence electron left to give once the defect's charge is −1, so at +1 the further holes are on the host's atoms. Only the nearest neighbours are listed, so longer bonds may be left out.", "The remaining notes are on the crystal's structure and ground state.", "The gap in r²SCAN+rVV10 is typically 20 to 30% too narrow, by our tests.", "With spin–orbit coupling a gap in r²SCAN+rVV10 is usually too narrow, so it needn't be nearer the real one than the gap without."], "caution": "Some of these results are doubtful; see the notes after them.", "values": {"host_band_gap_eV": 1.99, "stable_charges": [1, -1], "transition_levels": [{"charges": "+1/-1", "above_valence_band_eV": 0.37, "below_conduction_band_eV": 1.62}]}, "structure": {"cell": {"a": 7.132, "b": 19.116, "c": 11.54}, "sites": [["Tl", "8c", 0.1695, 0.1969, 0.2476], ["La", "8c", 0.2277, 0.0664, 0.8935], ["Ge", "8c", 0.2158, 0.1134, 0.5564], ["Se", "8c", 0.0331, 0.685, 0.0015], ["Se", "8c", 0.0726, 0.5844, 0.4069], ["Se", "8c", 0.0932, 0.6605, 0.7031], ["Se", "8c", 0.1232, 0.0047, 0.6411]], "relaxed_in": "r²SCAN+rVV10", "starting_structure": "a measured one from the Crystallography Open Database"}, "ground_state": {"method": "r²SCAN+rVV10", "program": "our DFT code", "energy_above_hull_meV_per_atom": 0, "magnetic_order": "none"}, "notes_on_the_results": {"notes": ["Charges from +1 to −1 were calculated, in a supercell of 112 atoms whose images lie 13.6 Å apart. There, at one mean-value k-point, away from Γ, VASP relaxed nine defect structures with PBEsol, and then, with r²SCAN+rVV10, the best at each charge that the defect held. A relaxation stops, often at its first step in the second functional, once it is predicted to gain under 4 meV more in the first or 8 meV in the second, and that gain is counted. One that runs out of steps may have up to 50 meV left. The size correction (after Kumagai and Oba) uses a static permittivity taken as 14.4 to 19.1 by axis. In our DFT code's perturbation theory with r²SCAN a polar vibration is too near zero in frequency to fix the permittivity, and that vibration is taken as real and very soft.", "VASP then ran HSE06 on four of the defect's structures and on the perfect cell, with the atoms held. Those are the states that were stable in r²SCAN or might become so, and the hybrid hasn't tested any other charge. The valence-band top is the perfect cell's highest level, moved by r²SCAN's step from its k-point to the true top, and the gap of 2.0 eV is HSE06's by our DFT code. These values leave out spin–orbit coupling, which narrows the ground state's gap by 0.13 eV.", "As the Fermi level rises through the gap, the defect's charge goes from +1 to −1. (+1/−1) lies 0.37 eV above the valence-band top and 1.62 eV below the conduction-band bottom. It takes more than one electron at once (negative U), and there the charge 0 lies 0.21 eV higher.", "Counting from the valence-band top, the study from r²SCAN+rVV10's energies, in the same gap, has (+1/0) at 0.22 eV; (0/−1) at 0.33 eV. That study's energy at a charge of 0 isn't plain r²SCAN's, whose self-interaction tends to spread a carrier. The trapped hole's energy is taken from its orbital, as calculated in the same structure without that carrier.", "At a charge of −1, it has 6 Se at 2.72 to 2.96 Å and 1 Ge at 3.45 Å, where La had 8 Se at 3.08 to 3.34 Å and 1 Ge at 3.64 Å (of which 2 Se are now 3.94 to 4.05 Å away), and lies 0.6 Å off the site. At a charge of +1, it has 6 Se at 2.69 to 3.26 Å and 1 Ge at 3.58 Å, where La had 8 Se at 3.08 to 3.34 Å and 1 Ge at 3.64 Å (of which 2 Se are now 3.40 to 4.29 Å away), and lies 0.5 Å off the site, and two Se have formed a bond of 2.41 Å.", "With self-interaction taken out, the study in r²SCAN traps a hole 0.33 eV from the valence-band top, at a charge of 0. Methods can differ by half an eV or more on such a carrier, even on one structure.", "The remaining notes are on the crystal's structure and ground state.", "The ground state's band edges weren't searched for again with spin–orbit coupling, so its gap with that may be too wide."]}, "run_times": {"this_property": ["Our DFT code, r²SCAN single point (56 atoms, 6 k-points): 1.7 min on 4 vCPUs (Intel Xeon).", "Our DFT code, r²SCAN single point (56 atoms, 30 k-points): 59 s on 16 vCPUs (Intel Xeon).", "Our DFT code, r²SCAN single point with band energies, 5 runs (56 atoms): from 33 s (6 k-points, bands at 23 k-points) to 1.8 min (6 k-points, bands at 42 k-points) on 16 vCPUs, summing to 4.8 min.", "Our DFT code, HSE06 single point with band energies (56 atoms, 4 k-points, bands at 3 k-points): 17 min on 32 vCPUs (Intel Xeon).", "Our DFT code, r²SCAN DFPT Γ-point phonons, permittivity and Born charges with their ground state (56 atoms, 12 k-points, further k-points of its own for the field's response): 16 min on 16 vCPUs (Intel Xeon).", "pydefect, finite-size charge corrections, 21 runs: 2 to 6 s each on 4 vCPUs, summing to 62 s.", "Its runs, timed or not, include those on the perfect crystal, and the semilocal search for the defect's structures."]}}